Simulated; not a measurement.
{"formula": "Cu2ZnSnSeS3", "space_group": "P1", "property": "surface energy and band edges", "of": {"face": "(0 1 -1)", "terminations": ["Se, with Zn at 0.78 Å beneath it as cut", "Cu, with S at 0.53 Å beneath it as cut"]}, "method": {"name": "r²SCAN on a slab", "program": "dft"}, "notes": ["The cut breaks 6.0 Cu–Se (2.44 Å), 3.0 Cu–S (2.29 Å) and 3.0 Zn–S (2.35 Å) bonds per nm², for the two new faces together.", "The slab's two sides differ, so its energy and stress are their means, and any pair of numbers is in the order of the terminations.", "The slab is bare and stoichiometric. A learned potential (PET-OMat) chose its cut.", "The values leave out spin–orbit coupling.", "The remaining notes are on the crystal's structure and ground state.", "r²SCAN puts Cu's and Ag's filled d levels too high, so such a compound's gap is typically 0.6 to 1.1 eV too narrow, and can close."], "caution": "Some of these results are doubtful; see the notes after them.", "values": {"mean_surface_energy_J_per_m2": null, "ionisation_energy_eV": null, "electron_affinity_eV": null}, "structure": {"cell": {"a": 5.484, "b": 5.479, "c": 6.722, "alpha": 114.16, "beta": 114.22, "gamma": 89.84}, "sites": [["Cu", "1a", 0, 0, 0], ["Cu", "1a", 0.2061, 0.736, 0.4715], ["Zn", "1a", 0.4732, 0.5179, 0.9916], ["Sn", "1a", 0.7311, 0.2601, 0.4845], ["Se", "1a", 0.5979, 0.1151, 0.7468], ["S", "1a", 0.1143, 0.6496, 0.7428], ["S", "1a", 0.3364, 0.3847, 0.2277], ["S", "1a", 0.8604, 0.8702, 0.2272]], "relaxed_in": "r²SCAN", "starting_structure": "a calculated one from the Materials Project", "slab": {"atoms": 40, "thickness_A": 24.5, "surface_cell": {"a": 5.48, "b": 6.71, "gamma": 65.9}}}, "ground_state": {"method": "r²SCAN", "program": "dft", "energy_above_hull_meV_per_atom": 13, "magnetic_order": "none"}, "notes_on_the_results": {"notes": ["As cut, the slab seems to have an electric field inside, from a polar cut or from charge that passes between its sides, and it wasn't relaxed. Another termination of this face needn't have one. Such a field tilts a slab's levels, and makes its energy depend on its thickness. So its figures are unreliable, and none is given as a value."], "on_the_method": {"known_error": "None applies, since it gives no value."}}, "run_times": {"this_property": ["The learned potential PET-OMat, first guess at the structure, which DFT may not use (8 atoms): 6 s on 4 vCPUs (AMD EPYC).", "The learned potential PET-OMat, screening and relaxations of candidate slabs, 6 runs (at most 128 atoms): from 36 s (1 face) to 2.7 min (14 faces) on 16 vCPUs, summing to 7.8 min.", "r²SCAN single point, 40 runs: from 20 s (16 atoms, 105 k-points) to 12 min (80 atoms, 54 k-points, cell with vacuum) on 16 vCPUs (AMD EPYC), summing to 98 min.", "r²SCAN single point, 8 runs: from 34 s (8 atoms, 210 k-points) to 42 s (24 atoms, 9 k-points, cell with vacuum) on 4 vCPUs (AMD EPYC), summing to 5.1 min.", "r²SCAN relaxation in a fixed cell, 6 runs (cell with vacuum): from 55 s (24 atoms, 16 k-points, 5 steps) to 2.1 min (40 atoms, 36 k-points, 5 steps) on 16 vCPUs (AMD EPYC), summing to 8.3 min.", "HSE06 single point with band energies (8 atoms, 100 k-points, bands at 2 k-points): 38 s on 16 vCPUs (AMD EPYC).", "r²SCAN single point with band energies, 2 runs (8 atoms, bands at 1 k-point): 22 s (100 k-points) and 32 s (160 k-points) on 4 vCPUs (AMD EPYC).", "HSE06 single point, 2 runs (24 atoms, 9 k-points, cell with vacuum): 9.5 to 9.9 min each on 16 vCPUs (AMD EPYC).", "Together these used 36 vCPU-hours.", "These runs were for 11 cuts of its faces together."]}}